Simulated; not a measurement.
{"formula": "Zr2CrNi9", "space_group": "P4/mmm", "property": "electric field gradients and quadrupole couplings", "method": {"name": "r²SCAN", "program": "our DFT code", "known_error": "In our tests on 74 crystals, none a known magnet or with a U, 83 quadrupole couplings lay typically 10% from the measured ones, but small ones can be far off, and in four salts with nearly degenerate d orbitals Fe's Mössbauer splittings were mostly 1.6 to 3 times too large."}, "notes": ["The gradients are for atoms at rest. Vzz is the tensor's principal value of largest size. A coupling is the size of eQVzz/h, for the isotope's tabulated quadrupole moment Q (Stone, IAEA, INDC(NDS)-0833, 2021). A site's number counts its element's sites in the structure's order.", "The gradient at Ni1, Ni2, Ni3 and Ni4 is less sure than the known error says. In our repeats of gradients over 0.3 × 10²¹ V/m² that passed our other checks, our DFT code's and VASP's sizes differed by over a quarter at 17 of 48 sites of Ni and 12 of 44 of Ir, against 4% of all others.", "The gradients are those of the magnetic state, whose order, uneven filling of the orbitals or slight distortion can give a site a gradient or an asymmetry that the structure's symmetry forbids. Where it makes a site's atoms differ, the largest is given. An NQR line leaves out the hyperfine field of that order, which would split it.", "The remaining notes are on the crystal's structure and ground state.", "r²SCAN puts the magnetic metals Cr, Fe and Co too low in energy beside many of their compounds, so one that has been made can seem unstable, most of all where that element is among its competing phases.", "r²SCAN can give a metal moments that are too large, or that the real one lacks, and can choose the wrong order."], "caution": "Some of these results are doubtful; see the notes after them.", "structure": {"cell": {"a": 3.671, "c": 10.896}, "sites": [["Zr", "2g", 0, 0, 0.3265], ["Cr", "1a", 0, 0, 0], ["Ni", "1c", 0.5, 0.5, 0], ["Ni", "2e", 0, 0.5, 0.5], ["Ni", "2h", 0.5, 0.5, 0.3289], ["Ni", "4i", 0, 0.5, 0.1557]], "relaxed_in": "r²SCAN", "starting_structure": "a calculated one from the Alexandria database"}, "values": {"sites": {"Zr": {"Vzz_1e21_V_per_m2": -0.01}, "Cr": {"Vzz_1e21_V_per_m2": -0.09, "asymmetry": 0.0, "Vzz_axis": "along c", "isotope": "53Cr", "quadrupole_coupling_size_MHz": 0.333, "highest_NQR_line_MHz": 0.167}, "Ni1": {"Vzz_1e21_V_per_m2": -1.27, "asymmetry": 0.0, "isotope": "61Ni", "quadrupole_coupling_size_MHz": 4.97, "highest_NQR_line_MHz": 2.49}, "Ni2": {"Vzz_1e21_V_per_m2": -3.48, "asymmetry": 0.31, "isotope": "61Ni", "quadrupole_coupling_size_MHz": 13.6, "highest_NQR_line_MHz": 6.93}, "Ni3": {"Vzz_1e21_V_per_m2": -4.19, "asymmetry": 0.0, "isotope": "61Ni", "quadrupole_coupling_size_MHz": 16.4, "highest_NQR_line_MHz": 8.21}, "Ni4": {"Vzz_1e21_V_per_m2": -2.32, "asymmetry": 0.04, "isotope": "61Ni", "quadrupole_coupling_size_MHz": 9.07, "highest_NQR_line_MHz": 4.54}}}, "ground_state": {"method": "r²SCAN", "program": "our DFT code", "energy_above_hull_meV_per_atom": 61, "magnetic_order": "ferromagnetic"}, "notes_on_the_results": {"notes": ["At Cr, a coarser mesh of k-points changes the gradient by 19%.", "By Löwdin's projections, Cr's d orbitals hold 5.07 electrons, and dxy + dx²−y² − (dxz + dyz)/2 − dz² is +0.02, with z along the axis of Vzz. These counts move charge from anions to cations, so they compare only between sites with like neighbours, and to about 0.03 electron. A positive imbalance makes Vzz more positive, but uneven p orbitals, which aren't counted, often outweigh it.", "At Zr, Ni1, Ni2, Ni3 and Ni4, a coarser mesh of k-points may change the gradient by up to a quarter, or by 0.04 × 10²¹ V/m² where it is small.", "At Zr the asymmetry comes out as 0.00, and 91Zr's coupling and highest NQR line as 0.041 and 0.012 MHz. Only Vzz is given as a value, and it shows only that the gradient is near zero, since in a metal so small a one may be mostly the k-mesh's noise."]}, "run_times": {"this_property": ["Our DFT code, r²SCAN single point with electric field gradients, 2 runs (12 atoms, spin-polarised): 37 s (1,296 k-points) and 41 s (588 k-points) on 16 vCPUs.", "Our DFT code, r²SCAN single point (12 atoms, 1,024 k-points, spin-polarised): 1.7 min on 16 vCPUs (Intel Xeon).", "Together these used 48 vCPU-minutes."]}}